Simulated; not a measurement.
{"material": "Zn0.67Mg0.33O with Be on 4.17% of the cation sites, stress-free", "series": ["Zn0.67Mg0.33O with 2 X on cation sites, in a cell of 48 formula units, stress-free: the element X changes", "Zn0.67Mg0.33O with n Be on cation sites, in a cell of 48 formula units, stress-free: the number n changes"], "method": "Plane-wave PAW DFT in our DFT code, with static nuclei, in a neutral periodic cell of 48 formula units, Zn30Mg16Be2O48. Structures were searched with the learned potential PET-MAD, which also proposed the steps, and relaxed on r²SCAN+rVV10's forces at the k-point (¼, ¼, ¼). Values in r²SCAN, PBEsol and LDA are each relaxed again in that functional, on its own lattice, and HSE06's are single points on the r²SCAN+rVV10 structures. Energies, gaps and charges are taken on four k-points that include Γ, after a search for lower electronic states, which also tries spin in the main method, and in the others if the gap is narrow. A gap is between the last filled and the first empty level there, a defect's included. The smooth cutoff is centred at 570 eV, or 510 eV in HSE06. The cell's size and c/a are free, and it keeps its hexagonal or cubic shape. The cations are in one fixed quasi-random arrangement. Coordinations are Hoppe's effective ones, with their weighted bond lengths. The layered structure is the wurtzite's own cell, relaxed with each column's mean buckling held at zero, so it needn't be a minimum. Rock salt and zinc blende have a quasi-random arrangement of their own. Two cells' levels are lined up by the mean electrostatic potential at their O atoms. There is no vibrational, surface or interface energy.", "known_errors": ["The checks against measurements give mean differences, for r²SCAN+rVV10 unless another method is named. Our marks were set beforehand. A value's is in brackets, and changes between compositions or stresses have to be within 50% of their size, with 80% going the right way.", "The lattice constant a, against AlScN and GaScN films: 0.8% off on 13 values (mark 1%); the changes are 31% off; 9 of 9 go the right way. This met our marks.", "The ratio c/a, against AlScN, AlBN, GaScN and ZnMgO films: 0.9% off on 20 values (mark 1.5%); the changes are 33% off; 12 of 12 go the right way. This met our marks.", "The HSE06 gap, against AlScN, AlBN, AlYN and ZnMgO films: 12% off on 13 values (mark 10%); the changes are 39% off; 7 of 8 go the right way. This missed our marks.", "The dopant's share past which rock salt is lower than wurtzite, against where it first appears in films: 33% off on 4 values (mark 25%). This missed our marks. It's 49% against 35 to 40% in AlScN, 37% against 58% in ZnMgO, and 19% against 30% in AlCrN.", "Other dopants weren't checked, nor the effects of vacancies or strain.", "VASP's r²SCAN+rVV10 differs by 1% on 7 energies (of 339 meV per formula unit on average).", "In undoped crystals, on 33 energies (of 350 meV per formula unit on average), the differences from the RPA are 3% for r²SCAN+rVV10, 5% for r²SCAN, 9% for PBEsol, 6% for LDA and 4% for HSE06.", "A doped cell's stress-free phases are searched twice, the second time harder. So a lower form may remain.", "Another quasi-random arrangement of the dopants changed 36 energies between phases by 5% on average, and 27 meV per formula unit at most."], "energy_over_the_wurtzite_phase_meV_per_formula_unit": {"layered hexagonal (held flat)": {"r²SCAN+rVV10": 58.4, "r²SCAN": 68.4, "PBEsol": 69.2, "LDA": 65.7, "HSE06": 80.1, "methods_agree_on_the_sign": "yes"}, "rock salt": {"r²SCAN+rVV10": 53.0, "r²SCAN": 97.4, "PBEsol": 103.4, "LDA": 84.8, "HSE06": 143.3, "methods_agree_on_the_sign": "yes"}, "zinc blende": {"r²SCAN+rVV10": 24.7, "r²SCAN": 25.2, "PBEsol": 21.0, "LDA": 20.0, "HSE06": 29.9, "methods_agree_on_the_sign": "yes"}}, "lowest_of_these": {"r²SCAN+rVV10": "wurtzite", "r²SCAN": "wurtzite", "PBEsol": "wurtzite", "LDA": "wurtzite", "HSE06": "wurtzite"}, "changes": {"from": "ZnO with Mg on 33.3% of the cation sites, stress-free", "the layered hexagonal (held flat) phase's energy over the wurtzite phase's, in meV per formula unit": {"r²SCAN+rVV10": 16.2, "r²SCAN": 14.7, "PBEsol": 13.9, "LDA": 15.8, "HSE06": 12.7, "methods_agree_on_the_sign": "yes"}, "the rock salt phase's energy over the wurtzite phase's, in meV per formula unit": {"r²SCAN+rVV10": 37.5, "r²SCAN": 32.4, "PBEsol": 30.5, "LDA": 34.0, "HSE06": 26.7, "methods_agree_on_the_sign": "yes"}, "the zinc blende phase's energy over the wurtzite phase's, in meV per formula unit": {"r²SCAN+rVV10": -3.7, "r²SCAN": -3.6, "PBEsol": -3.6, "LDA": -3.8, "HSE06": -3.7, "methods_agree_on_the_sign": "yes"}, "the wurtzite phase's gap, in eV": {"r²SCAN+rVV10": 0.1, "r²SCAN": 0.1, "PBEsol": 0.1, "LDA": 0.11, "HSE06": 0.1, "methods_agree_on_the_sign": "yes"}, "the wurtzite phase's last filled and first empty levels, in eV": {"HSE06": [-0.01, 0.09]}}, "phases": {"wurtzite": {"search": "PET-MAD relaxed 51 starts, of which 51 kept this phase, and r²SCAN+rVV10 refined 2.", "r²SCAN+rVV10": {"a_A": 3.215, "c_A": 5.122, "c_over_a": 1.593, "mean_u": 0.3831, "least_and_most_buckling_of_a_column_A": [0.57, 0.75], "volume_per_cation_site_A3": 22.93, "by_element": {"Zn": {"coordination": 4.0, "bond_A": 1.969, "bader_charge_e": 1.28}, "Mg": {"coordination": 4.0, "bond_A": 1.959, "bader_charge_e": 1.73}, "Be": {"coordination": 4.0, "bond_A": 1.705, "bader_charge_e": 1.77}, "O": {"coordination": 3.9, "bond_A": 1.946, "bader_charge_e": -1.45}}}, "r²SCAN": {"a_A": 3.224, "c_A": 5.137}, "PBEsol": {"a_A": 3.221, "c_A": 5.143}, "LDA": {"a_A": 3.182, "c_A": 5.083}, "gap_eV": {"r²SCAN+rVV10": 2.13, "r²SCAN": 2.17, "PBEsol": 1.58, "LDA": 1.7, "HSE06": 3.44}}, "layered hexagonal (held flat)": {"r²SCAN+rVV10": {"a_A": 3.404, "c_A": 4.36, "c_over_a": 1.281, "mean_u": 0.5, "least_and_most_buckling_of_a_column_A": [0.0, 0.0], "volume_per_cation_site_A3": 21.88, "by_element": {"Zn": {"coordination": 4.5, "bond_A": 2.028, "bader_charge_e": 1.3}, "Mg": {"coordination": 4.7, "bond_A": 2.023, "bader_charge_e": 1.74}, "Be": {"coordination": 3.0, "bond_A": 1.655, "bader_charge_e": 1.77}, "O": {"coordination": 4.3, "bond_A": 1.994, "bader_charge_e": -1.47}}}, "r²SCAN": {"a_A": 3.411, "c_A": 4.38}, "PBEsol": {"a_A": 3.41, "c_A": 4.387}, "LDA": {"a_A": 3.372, "c_A": 4.321}, "gap_eV": {"r²SCAN+rVV10": 2.02, "r²SCAN": 2.07, "PBEsol": 1.49, "LDA": 1.6, "HSE06": 3.29}, "last_filled_and_first_empty_levels'_shifts_from_the_wurtzite_phase_eV": {"HSE06": [0.25, 0.1]}}, "rock salt": {"search": "PET-MAD relaxed 51 starts, of which 51 kept this phase, and r²SCAN+rVV10 refined 3.", "r²SCAN+rVV10": {"a_A": 4.23, "volume_per_cation_site_A3": 18.92, "by_element": {"Zn": {"coordination": 5.9, "bond_A": 2.119, "bader_charge_e": 1.32}, "Mg": {"coordination": 5.9, "bond_A": 2.1, "bader_charge_e": 1.75}, "Be": {"coordination": 3.0, "bond_A": 1.627, "bader_charge_e": 1.76}, "O": {"coordination": 5.3, "bond_A": 2.056, "bader_charge_e": -1.48}}}, "r²SCAN": {"a_A": 4.242}, "PBEsol": {"a_A": 4.243}, "LDA": {"a_A": 4.19}, "gap_eV": {"r²SCAN+rVV10": 2.39, "r²SCAN": 2.39, "PBEsol": 1.67, "LDA": 1.9, "HSE06": 3.58}, "last_filled_and_first_empty_levels'_shifts_from_the_wurtzite_phase_eV": {"HSE06": [0.44, 0.58]}}, "zinc blende": {"search": "PET-MAD relaxed 51 starts, of which 51 kept this phase, and r²SCAN+rVV10 refined 2.", "r²SCAN+rVV10": {"a_A": 4.508, "volume_per_cation_site_A3": 22.91, "by_element": {"Zn": {"coordination": 4.0, "bond_A": 1.969, "bader_charge_e": 1.26}, "Mg": {"coordination": 4.0, "bond_A": 1.958, "bader_charge_e": 1.73}, "Be": {"coordination": 4.0, "bond_A": 1.695, "bader_charge_e": 1.76}, "O": {"coordination": 3.9, "bond_A": 1.944, "bader_charge_e": -1.44}}}, "r²SCAN": {"a_A": 4.52}, "PBEsol": {"a_A": 4.52}, "LDA": {"a_A": 4.465}, "gap_eV": {"r²SCAN+rVV10": 2.05, "r²SCAN": 2.09, "PBEsol": 1.5, "LDA": 1.62, "HSE06": 3.33}, "last_filled_and_first_empty_levels'_shifts_from_the_wurtzite_phase_eV": {"HSE06": [0.0, -0.11]}}}, "r²SCAN+rVV10_structure_of_the_wurtzite_phase": {"cell_A": [[9.646, 0.0, 0.0], [0.0, 11.139, 0.0], [0.0, 0.0, 10.243]], "fractional_positions": {"Zn": "0.0001 0.0011 0.9967; 0.1688 0.2502 0.0006; 0.9979 0.1677 0.2493; 0.9995 0.0016 0.5001; 0.1653 0.2536 0.4990; 0.9960 0.1749 0.7485; 0.1620 0.4187 0.7507; 0.1609 0.9101 0.2506; 0.9956 0.5012 0.5025; 0.9964 0.6608 0.7486; 0.1630 0.9127 0.7497; 0.3307 0.1661 0.2514; 0.5031 0.4162 0.2527; 0.5013 0.2485 0.5003; 0.3364 0.5004 0.0024; 0.5003 0.7506 0.9999; 0.5022 0.9175 0.2511; 0.5006 0.7480 0.5010; 0.5018 0.9151 0.7503; 0.8328 0.2556 0.9931; 0.6724 0.1667 0.2497; 0.6686 0.9993 0.5013; 0.8332 0.2555 0.5076; 0.6708 0.1738 0.7506; 0.6686 0.4974 0.9936; 0.8378 0.9092 0.2491; 0.6724 0.4984 0.5085; 0.8362 0.7455 0.4923; 0.6727 0.6619 0.7512; 0.8348 0.9152 0.7502", "Mg": "0.1618 0.4242 0.2488; 0.9966 0.5022 0.9971; 0.1605 0.7474 0.0064; 0.1595 0.7470 0.4919; 0.3310 0.9988 0.0000; 0.4991 0.2511 0.0013; 0.3318 0.9980 0.5000; 0.3321 0.1649 0.7497; 0.5050 0.4173 0.7475; 0.3304 0.6684 0.2500; 0.3331 0.5004 0.5007; 0.3305 0.6670 0.7519; 0.6695 0.0007 0.9980; 0.8359 0.4232 0.2482; 0.8385 0.7486 0.0043; 0.6713 0.6654 0.2480", "Be": "0.9981 0.6636 0.2503; 0.8335 0.4186 0.7534", "O": "0.9997 0.0009 0.1900; 0.1650 0.2550 0.1937; 0.9969 0.1691 0.4427; 0.1648 0.4206 0.4409; 0.9988 0.0051 0.6930; 0.1676 0.2517 0.6914; 0.0003 0.1684 0.9407; 0.1654 0.4190 0.9448; 0.9980 0.5197 0.1919; 0.1462 0.7372 0.2003; 0.9984 0.6622 0.4171; 0.1650 0.9154 0.4424; 0.9790 0.4892 0.6968; 0.1623 0.7452 0.6849; 0.9996 0.6664 0.9378; 0.1662 0.9126 0.9432; 0.3298 0.9964 0.1926; 0.5006 0.2480 0.1929; 0.3322 0.1655 0.4440; 0.5024 0.4179 0.4472; 0.3319 0.9973 0.6919; 0.4986 0.2498 0.6932; 0.3344 0.1653 0.9415; 0.4997 0.4160 0.9384; 0.3346 0.5006 0.1956; 0.5013 0.7491 0.1935; 0.3313 0.6669 0.4414; 0.5004 0.9164 0.4438; 0.3338 0.5003 0.6924; 0.5026 0.7453 0.6948; 0.3296 0.6690 0.9447; 0.5005 0.9185 0.9431; 0.6715 0.9978 0.1903; 0.8354 0.2570 0.1863; 0.6706 0.1671 0.4427; 0.8333 0.4171 0.4364; 0.6689 0.0042 0.6944; 0.8328 0.2743 0.7006; 0.6660 0.1679 0.9431; 0.8358 0.4194 0.9183; 0.6678 0.4996 0.1863; 0.8532 0.7374 0.1977; 0.6661 0.6630 0.4398; 0.8342 0.9150 0.4409; 0.6881 0.4894 0.7018; 0.8343 0.7496 0.6851; 0.6701 0.6682 0.9447; 0.8337 0.9136 0.9429"}}, "run_times": ["one phase's search with PET-MAD, and its r²SCAN+rVV10 relaxations in our DFT code, 6 runs (96 atoms): 79 to 216 s each on 8 vCPUs (AMD EPYC 9755, Intel Xeon).", "one route's r²SCAN+rVV10 relaxations and elastic bands in our DFT code, with starts and steps from PET-MAD (96 atoms): 578 s on 8 vCPUs (AMD EPYC 9755).", "r²SCAN+rVV10 single points in our DFT code, with a search for lower electronic states and Bader charges (96 atoms): 538 s on 8 vCPUs (AMD EPYC 9755).", "the phases, bands and saddle relaxed again in r²SCAN, in our DFT code, with steps from PET-MAD (96 atoms): 473 s on 8 vCPUs (AMD EPYC 9755).", "r²SCAN single points in our DFT code, with a search for lower electronic states (96 atoms): 161 s on 8 vCPUs (AMD EPYC 9755).", "the phases, bands and saddle relaxed again in PBEsol, in our DFT code, with steps from PET-MAD (96 atoms): 327 s on 8 vCPUs (AMD EPYC 9755).", "PBEsol single points in our DFT code, with a search for lower electronic states (96 atoms): 99 s on 8 vCPUs (AMD EPYC 9755).", "the phases, bands and saddle relaxed again in LDA, in our DFT code, with steps from PET-MAD (96 atoms): 394 s on 8 vCPUs (AMD EPYC 9755).", "LDA single points in our DFT code, with a search for lower electronic states (96 atoms): 111 s on 8 vCPUs (AMD EPYC 9755).", "HSE06 single points in our DFT code, with a search for lower electronic states (96 atoms): 45 s on one H100."]}